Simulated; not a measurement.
{"formula": "ScAuZn4", "space_group": "P6/mmm", "property": "optical response and colour of a metal", "method": {"name": "r²SCAN", "program": "dft", "known_error": "In our tests on 21 metals, its reflectance near 633 nm missed the measured one by 4 percentage points in the median, but by 19 to 28 in copper, TiN and AuAl₂, and in an earlier test by 38 in VN."}, "notes": ["The spectrum is that of independent particles, without local fields or spin–orbit coupling. The free electrons' damping isn't calculated, but taken as 0.1 eV. The transitions between bands are smeared by 0.1 eV, and their lifetimes, which would smooth peaks and dips, are left out.", "A reflectance is a flat surface's at normal incidence, and the colour is that of its mirror reflection in daylight. They and ε are means over polarisations. The film is free-standing and has that mean ε, and the sunlight is AM1.5G. The sphere is far smaller than the wavelength, and a value for a range is a mean over photon energy. The dip is the lowest clear local minimum from 390 to 750 nm, and its place is only rough.", "The lowest plasmon is taken as the first energy at which ε₁ rises through zero with an ε₂ under 2, or under 5 if that zero is sharp. The strongest peak of energy loss can lie far higher. Over 8 eV ε₁ often grazes zero, so the plasmon can be many eV wide, and another zero could have counted. Its energy hasn't been tested against measurement."], "values": {"unscreened_plasma_energy_of_free_electrons_eV": 4.98, "least_unscreened_plasma_energy_over_polarisations_eV": 4.61, "polarisation_of_plasmon_and_onset": "along c", "lowest_plasmon_eV": 11.86, "interband_onset_eV": null, "reflectance_percent": {"450 nm": 55, "550 nm": 53, "633 nm": 60, "650 nm": 61}, "permittivity_at_633_nm": {"ε1": -7.1, "ε2": 17}, "dip_in_reflectance": {"wavelength_nm": 520, "reflectance_percent": 51}, "interband_ε2": {"0.5 eV": 62, "0.75 eV": 73, "1 eV": 56, "1.25 eV": 32, "1.5 eV": 26, "2 eV": 16, "3 eV": 13, "5 eV": 7.2}, "plasmonic_quality_−ε1/ε2_at_633_nm": 0.43, "colour_CIELAB": {"L*": 79, "a*": 6, "b*": 0, "C*": 6}, "sunlight_absorbed_by_an_opaque_piece_percent": 35, "daylight_through_a_10_nm_film_percent": 29, "width_of_hyperbolic_range_eV": 0.0, "absorption_of_a_small_sphere_in_water_um2_per_um3": {"400 to 700 nm": 16, "700 to 1350 nm": 4.0}, "mean_interband_ε2_from_800_to_2500_nm": 51}, "structure": {"cell": {"a": 4.348, "c": 5.805}, "sites": [["Sc", "1a", 0, 0, 0], ["Au", "1b", 0, 0, 0.5], ["Zn", "4h", "1/3", "2/3", 0.255]], "relaxed_in": "r²SCAN", "starting_structure": "a calculated one from the Alexandria database"}, "ground_state": {"method": "r²SCAN", "program": "dft", "energy_above_hull_meV_per_atom": 40, "magnetic_order": "none"}, "notes_on_the_results": {"notes": ["The free electrons' plasma energy is 4.98 eV (4.6 across c and 5.6 along c). The plasmon is given for light polarised along c, where the crystal conducts best. That polarisation's ε₁ first rises through zero at 3.84 eV, but with an ε₂ of 7.1 that is too damped to count as a plasmon. The lowest zero that is sharp, or has little loss, is the plasmon at 11.86 eV.", "Up to 8 eV, the mean ε₂ of the transitions between bands has a local peak of 73 at 0.8 eV. For light polarised along c, the ε₂ of the transitions between bands is already over 1 at 0.3 eV, the lowest energy that is looked at, so no onset is given. A clear window, in which it stays under 1 just above the plasmon, is looked for only where the plasmon lies under 5 eV.", "At 633 nm, depending on the polarisation, it reflects 58% across c and 65% along c, a contrast of 7 points.", "The absorption of a small sphere of it in water has no strong, clear peak between 0.5 and 5 eV, but rises to 66 μm² per μm³ by 5 eV. The sphere's plasmon needs ε₁ near −3.5 and a small ε₂.", "From 2.30 eV to 3.46 eV, ε₁ is negative for one polarisation and positive for another, and that is the widest of several such stretches. But to count as hyperbolic it has to be larger in size than ε₂ in both, and no such range is 0.05 eV wide. Within that stretch it comes nearest at 2.64 eV, where ε is 5.2 + 15i across c and −11 + 11i along c."]}, "run_times": {"this_property": ["r²SCAN single point with independent-particle optics (6 atoms, 800 k-points, 76 bands, k·p interpolation between the k-points): 53 s on 4 vCPUs (AMD EPYC)."]}}